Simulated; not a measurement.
{"formula": "TlPrTe2", "space_group": "R-3m", "property": "orbital make-up of the electronic states", "method": {"name": "r²SCAN+rVV10, with Löwdin's projections of the states", "program": "our DFT code", "known_error": "In our tests on 61 crystals, our DFT code and VASP agreed within 0.05 eV on a centre and 1 point on a share nine times in ten, but another choice of orbitals often changes a share by 10 to 60% of itself, and typically moves a centre by 0.1 eV, or by 0.3 for an early metal's d and 0.7 for a metal's p."}, "notes": ["Our DFT code projects the states on free atoms' orbitals, made orthogonal by Löwdin's method, and our own script averages over energy, so counts and shares are approximate.", "A shell's centre is the mean energy of the middle 80% of its filled states, over all its element's atoms, and its marks are the means around their 10% and 90% points. Its count includes its share of the bonds, so a formally empty shell has one too.", "Energies are from the valence-band top, and states are counted down to −17 eV. A shell may have gaps between its marks, so its centre is a mean and needn't be a level. Weight in a distant band can pull a mark far out, and the centre too.", "The shares of the highest filled and the lowest empty state are means over any states that are degenerate with them. Those within 0.3 eV can differ, since a flatter band nearby can outweigh that state.", "The rest of the states lies in shells that aren't named, such as most elements' outer s, or in no orbital, as between the atoms. Most metals' empty p shells aren't projected on, so their neighbours' counts and shares take in part of that weight.", "The d shell of Pr is wide enough to take in part of the neighbours' states, so its weight in the filled states can be too high.", "These states are calculated without spin–orbit coupling, which would split Te 5p and Tl 6p.", "The remaining notes are on the crystal's structure and ground state.", "Pr is calculated as trivalent, with its 4f electrons held in the core, so their moment and levels are left out. Its PAW file is pslibrary's, regenerated with an added f projector that was set by agreement with VASP.", "Without spin–orbit coupling, a narrow gap in r²SCAN+rVV10 of a compound of Sb, Te, Hg or Tl can be too wide as well as too narrow.", "With spin–orbit coupling a gap in r²SCAN+rVV10 is usually too narrow, so it needn't be nearer the real one than the gap without.", "The ground state's values with spin–orbit coupling are our DFT code's without it, plus the changes that VASP finds in r²SCAN, since our DFT code can't add it with our PAW files that hold 4f electrons in the core."], "caution": "The crystal's structure or ground state is in some doubt; see the notes after the results.", "structure": {"cell": {"a": 4.561, "c": 24.214}, "sites": [["Tl", "3a", 0, 0, 0], ["Pr", "3b", 0, 0, 0.5], ["Te", "6c", 0, 0, 0.2418]], "relaxed_in": "r²SCAN+rVV10", "starting_structure": "a calculated one from the Materials Project"}, "values": {"filled_shells": {"Tl 6s": {"electrons_per_atom": 1.9, "centre_eV": -5.22, "lower_mark_eV": -6.2, "upper_mark_eV": -1.6}, "Tl 6p": {"electrons_per_atom": 1.0, "centre_eV": null, "lower_mark_eV": null, "upper_mark_eV": -2.0}, "Pr 5d": {"electrons_per_atom": 1.9, "centre_eV": null, "lower_mark_eV": null, "upper_mark_eV": -1.6}, "Te 5s": {"electrons_per_atom": 1.7, "centre_eV": -10.97, "lower_mark_eV": -11.6, "upper_mark_eV": -10.0}, "Te 5p": {"electrons_per_atom": 4.5, "centre_eV": -2.46, "lower_mark_eV": -4.1, "upper_mark_eV": -1.4}}, "shares_within_0.3_eV_of_the_valence_band_top_percent": {"Te 5p": 72, "Tl 6s": 22, "Pr 5d": 2, "Tl 6p": 2, "Te 5s": 1, "the rest": 1}, "shares_within_0.3_eV_of_the_conduction_band_bottom_percent": {"Pr 5d": 81, "Te 5p": 11, "Te 5s": 1, "the rest": 7}, "shares_of_the_highest_filled_state_percent": {"Te 5p": 75, "Tl 6s": 24, "Te 5s": 1, "the rest": 1}, "shares_of_the_lowest_empty_state_percent": {"Pr 5d": 80, "Te 5p": 10, "Te 5s": 1, "Tl 6s": 1, "the rest": 9}}, "ground_state": {"method": "r²SCAN+rVV10", "program": "our DFT code", "energy_above_hull_meV_per_atom": 0, "magnetic_order_without_4f_moments": "none"}, "notes_on_the_results": {"notes": ["Part of Tl 6p lies far down, among the s bands, which pull its lower mark down to −11.0 eV, and can pull its centre too, which comes out at −4.33 eV, so neither is given as a value.", "Part of Pr 5d lies far down, among the s bands, which pull its lower mark down to −8.7 eV, and can pull its centre too, which comes out at −2.94 eV, so neither is given as a value.", "The remaining notes are on the crystal's structure and ground state.", "The ground state's band edges weren't searched for again with spin–orbit coupling, so its gap with that may be too wide."]}, "run_times": {"this_property": ["Our DFT code, r²SCAN+rVV10 single point with density of states (4 atoms, 8×8×8 k-mesh, 14×14×14 k-mesh for the density of states): 12 s on 16 vCPUs (AMD EPYC)."]}}